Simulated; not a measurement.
{"formula": "LiFeGe2O6", "space_group": "C2/c", "property": "band gap", "method": {"name": "HSE06, without phonons or spin–orbit coupling", "program": "dft", "known_error": "In our tests on 44 magnetic insulators of 3d metals, HSE06 missed the measured gap, mostly an edge of absorption, by 0.7 eV on average, and was usually too wide."}, "notes": ["Excitations within a partly filled d shell can absorb light far below this gap.", "Coordinates of k are in the reciprocal axes of the conventional cell.", "The remaining notes are on the crystal's structure and ground state.", "r²SCAN+U can choose the wrong magnetic order, or give one to a crystal that really has none."], "caution": "The crystal's structure or ground state is in some doubt; see the notes after the results.", "values": {"band_gap_eV": 4.0, "gap_type": "indirect", "valence_top_at": "zone-boundary point k = (1, 0, 0)", "conduction_bottom_at": "Γ", "least_direct_gap_eV": 4.1, "least_direct_gap_at": "zone-boundary point k = (1, 0, 0)", "sizes_of_the_largest_moments_within_atomic_spheres_μB": {"Fe": 4.02, "O": 0.11}}, "measured": ["Measured on LiFeGe2O6 (P21/c): ordered moment 4.48 μB (for Fe, at 1.5 K, by neutron diffraction)."], "structure": {"cell": {"a": 9.68, "b": 8.848, "c": 5.223, "beta": 102.96}, "sites": [["Li", "4e", 0, 0.2361, 0.25], ["Fe", "4e", 0, 0.6019, 0.25], ["Ge", "8f", 0.2009, 0.0921, 0.7812], ["O", "8f", 0.1124, 0.4183, 0.1263], ["O", "8f", 0.1226, 0.2534, 0.63], ["O", "8f", 0.1402, 0.0639, 0.0735]], "relaxed_in": "r²SCAN+U (U = 2.5 eV on Fe)", "starting_structure": "a calculated one from the Materials Project"}, "ground_state": {"method": "r²SCAN+U", "program": "dft", "energy_above_hull_meV_per_atom": 13, "band_gap_eV": 2.9, "magnetic_order": "antiferromagnetic"}, "notes_on_the_results": {"notes": ["The remaining notes are on the crystal's structure and ground state.", "Another structure of this formula, a measured one (COD 9013617) in space group P2_1/c, lies 5 meV per atom below the crystal."]}, "run_times": {"this_property": ["HSE06 single point with band energies (20 atoms, 36 k-points, bands at 5 k-points, spin-polarised): 71 s on 16 vCPUs (AMD EPYC)."]}}